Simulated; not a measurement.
{"series": "AlFI2*, on the clean faces of conductors", "what_changes": "the face", "about": "These values are gathered from the members' own records, and the series may have further members that aren't given here. A pair of members is compared in the methods that have both. The methods disagree on it if two put it in opposite orders, each by more than any stated margin, and it's otherwise too close to tell if one is within that margin. Signs are counted likewise. A percentage is null where the mean size is within the margin. Agreement between methods doesn't show that they're right.", "quantities": [{"quantity": "the energy of AlFI2(g) → AlFI2*, in eV", "methods_and_checks": ["Plane-wave PAW DFT. rev-vdW-DF2 made the structures and vibrations, from starts that learned potentials proposed, and r²SCAN+rVV10, optB88-vdW and RPBE are single points on those structures. optB88-vdW is close kin to rev-vdW-DF2, so their agreement shows little, and RPBE has no dispersion, so it binds large fragments too weakly. A star marks what is adsorbed. Each fragment is alone in its cell on a clean face, where a film that grows is crowded and rough. Energies are electronic, with no zero-point energy unless they say so. Against 9 binding energies of H, O and small molecules on Ru, Rh and Ir, derived from measurements, the mean absolute error was 0.33 eV (29% of the mean size) in rev-vdW-DF2, 0.49 (43%) in r²SCAN+rVV10, 0.33 (29%) in optB88-vdW and 0.29 (25%) in RPBE. In rev-vdW-DF2, all of them were too strong. RPBE's error is mostly that of NH₃ and two alkanes, which it binds too weakly or not at all. In rev-vdW-DF2, 7 differences between them of over 0.2 eV (0.61 on average) were 25% off, and 100% had the right sign. So rev-vdW-DF2 missed our pass mark (0.2 eV and 25%, with differences under 50% off and 85% right in sign). Trends between faces are barely tested. No measured case had a halogen, a precursor or a large ligand, or was on Mo or a compound. In all 26 whole reactions that were checked against tabulated enthalpies (of metal halides, carbonyls and RuO₄), all four methods put the way from the gaseous precursor to the film too far uphill, by a mean 1.6 to 1.9 eV a molecule (47% to 57% of the mean size). Their spread doesn't show this error, and how it's shared among the steps is unknown."], "members": [{"member": "Al₃Ta(110)", "rev-vdW-DF2": -2.65, "r²SCAN+rVV10": -2.84, "optB88-vdW": -2.63, "RPBE": -1.73}, {"member": "Al₃Ti(110)", "rev-vdW-DF2": -2.4, "r²SCAN+rVV10": -2.55, "optB88-vdW": -2.38, "RPBE": -1.49}, {"member": "CoAl(110)", "note": "In DFT 1 of its 2 starts didn't stay whole, and the lowest of those became AlFI* + I*, so this minimum may be a high and short-lived one, whose energy is no guide to how strongly the face binds it.", "rev-vdW-DF2": -3.51, "r²SCAN+rVV10": -3.89, "optB88-vdW": -3.31, "RPBE": -2.18}, {"member": "D0₂₃-ZrAl₃(110)", "rev-vdW-DF2": -2.62, "r²SCAN+rVV10": -2.78, "optB88-vdW": -2.6, "RPBE": -1.73}, {"member": "IrAl(110)", "note": "In DFT 1 of its 3 starts didn't stay whole, and the lowest of those became AlFI* + I*, so this minimum may be a high and short-lived one, whose energy is no guide to how strongly the face binds it.", "rev-vdW-DF2": -3.17, "r²SCAN+rVV10": -3.53, "optB88-vdW": -3.09, "RPBE": -2.01}, {"member": "NiAl(100)", "rev-vdW-DF2": -3.0, "r²SCAN+rVV10": -3.15, "optB88-vdW": -3.05, "RPBE": -2.05}, {"member": "NiAl(110)", "note": "It is 0.17 eV higher in rev-vdW-DF2 in the lowest pose found with no bond past the usual limit. In DFT 1 of its 8 starts didn't stay whole, and the lowest of those became AlFI* + I*, so this minimum may be a high and short-lived one, whose energy is no guide to how strongly the face binds it.", "rev-vdW-DF2": -2.18, "r²SCAN+rVV10": -2.53, "optB88-vdW": -2.13, "RPBE": -1.05}, {"member": "Ni₂Al₃(10-11)", "rev-vdW-DF2": -2.79, "r²SCAN+rVV10": -2.89, "optB88-vdW": -2.87, "RPBE": -1.95}, {"member": "RhAl(110)", "note": "It is 0.54 eV higher in rev-vdW-DF2 in the lowest pose found with no bond past the usual limit. In DFT 1 of its 3 starts didn't stay whole, and the lowest of those became AlFI* + I*, so this minimum may be a high and short-lived one, whose energy is no guide to how strongly the face binds it.", "rev-vdW-DF2": -3.14, "r²SCAN+rVV10": -3.48, "optB88-vdW": -3.0, "RPBE": -1.86}, {"member": "γ-TiAl(110)", "note": "In DFT 1 of its 5 starts didn't stay whole, and the lowest of those became AlFI* + I*, so this minimum may be a high and short-lived one, whose energy is no guide to how strongly the face binds it.", "rev-vdW-DF2": -2.35, "r²SCAN+rVV10": -2.56, "optB88-vdW": -2.35, "RPBE": -1.51}], "agreement": {"margin": 0.05, "all methods but RPBE": {"on_each_member's_sign": {"agree": 10, "disagree": 0}, "on_each_pair's_order": {"agree": 37, "disagree": 0, "too_close_to_tell": 8}}, "all methods": {"on_each_member's_sign": {"agree": 10, "disagree": 0}, "on_each_pair's_order": {"agree": 36, "disagree": 2, "too_close_to_tell": 7}}, "r²SCAN+rVV10 against rev-vdW-DF2": {"on_each_member's_sign": {"agree": 10, "disagree": 0}, "on_each_pair's_order": {"agree": 39, "disagree": 0, "too_close_to_tell": 6}, "mean_difference": -0.239, "mean_absolute_difference_as_percent_of_the_mean_size": 8.6, "mean_absolute_difference_in_changes_between_members_as_percent_of_their_mean_size": 24.5}, "optB88-vdW against rev-vdW-DF2": {"on_each_member's_sign": {"agree": 10, "disagree": 0}, "on_each_pair's_order": {"agree": 40, "disagree": 0, "too_close_to_tell": 5}, "mean_difference": 0.04, "mean_absolute_difference_as_percent_of_the_mean_size": 2.4, "mean_absolute_difference_in_changes_between_members_as_percent_of_their_mean_size": 19.1}, "RPBE against rev-vdW-DF2": {"on_each_member's_sign": {"agree": 10, "disagree": 0}, "on_each_pair's_order": {"agree": 39, "disagree": 2, "too_close_to_tell": 4}, "mean_difference": 1.02, "mean_absolute_difference_as_percent_of_the_mean_size": 36.9, "mean_absolute_difference_in_changes_between_members_as_percent_of_their_mean_size": 42.0}}}]}